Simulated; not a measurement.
{"material": "amorphous SiO₂/largely crystalline HfO₂ with an oxide layer of Yb", "family": "dipole layers between amorphous silica and largely crystalline hafnia", "design": {"dopant": "Yb", "codopant": null, "share": 50}, "added_cations_1e14_per_cm2": {"Yb": 7.26}, "method": "Learned potentials made this structure. NEP89 quenched the two films, and PET-MAD relaxed them, and then, with every mass set to 25 u, melted the middle of the stack at 5000 K, held it at 3200 K for 4.5 ps, cooled it to 1400 K in 9 ps and then to 100 K, and relaxed it. r²SCAN in VASP at 420 eV (PAW, Γ point, dipole correction) then relaxed it for up to 12 steps, towards 0.12 eV/Å. Atoms tagged 0 stayed where the potentials put them, and those tagged 2 moved as one body. A threshold shift is the vacuum step of a blank, which is the same stack with a layer of HfO₂, less this stack's. The learned potential is poor for open 4f shells, so it melted Lu in place of Yb, and only the DFT relaxation tells the two apart. There Yb is trivalent, with its 4f electrons held in the core, so their levels are left out of the gap. Our DFT code has no PAW file of Eu, Gd or Yb with 4f in the core, so VASP calculated these cells. The undoped ones are our DFT code's.", "check_against_measurements": "This method missed its check: for six elements, differences between mean shifts were 0.32 V off, where 0.25 was allowed and predicting no change gives 0.44. That supports a large change's direction, and not its size. The other quantities are unchecked. No measured shift was compared for Yb.", "limits": "There is no silicon channel, gate metal or fixed charge, and the layer was put at the interface by hand. The potentials have no explicit long-range electrostatics. PET-MAD's energies favour large dipoles more than r²SCAN's do, so it probably exaggerates differences between layers. The slab's free faces can set its gap. The melt's height is fixed by an assumed volume for each oxide, which the added thickness mostly repeats.", "note": "This is one small glass. Its step scatters from glass to glass by 0.6 to 1.2 V, depending on the layer, so only the mean of many is a prediction. A state's shares are of its weight inside VASP's PAW spheres, and another division would give other shares.", "zero_of_the_shifts": "The blank only adds HfO₂ to HfO₂, which should shift nothing, yet its vacuum step lies 0.26 ± 0.05 V from that of the stack with no layer, for an unknown cause. So the zero of these shifts is unsure by about that much, and those from the blank were mostly more negative than the measured ones.", "threshold_shift_of_all_cells_V": {"mean": -0.272, "standard_error": 0.088, "cells": 127, "mean_from_the_stack_with_no_layer": -0.004}, "r2SCAN": {"vacuum_step_hafnia_less_silica_eV": -2.694, "slab_gap_eV": 3.635, "highest_filled_state_shares": {"O": 0.97, "Si": 0.0, "Hf": 0.0, "Yb": 0.03}, "lowest_empty_state_shares": {"O": 0.15, "Si": 0.0, "Hf": 0.85, "Yb": 0.0}, "threshold_shift_V": 1.05, "largest_force_left_eV_per_angstrom": 0.25, "dopants": {"Yb": {"effective_coordination_number": 5.44, "oxygen_bond_angstrom": 2.202, "share_of_its_oxygens_on_Si": 0.45, "share_of_its_oxygens_on_Hf": 0.58}}, "Si_O_Si_bridges": 41, "oxygens_on_one_Si": 14, "O_O_bonds": 0}, "structure_from_the_learned_potentials": {"cell_angstrom": [10.5, 10.5, 29.0], "elements": "O Si Si O O Si Si O O Si O O Si O O O O O Si O O O O O O O O O Si O O Si O O O Si Si O O O Si O O O Si O O Si O O Si Si Si O Si O O O O Si O O Si Si Si O Si Si O O O O O O Hf O Hf Hf O O O O Hf Hf O Hf O O O O O O Hf Hf O O Hf Hf O O Hf O O Hf Hf O O O O Hf Hf O O Hf O O Hf O O O O O Hf O O Hf O Hf O Hf O O O O Hf O O O Hf O O O O Hf O O Yb O O Yb Yb O Yb Yb O O O O O Yb O Yb Yb O", "tags": "01110100000101101000111101010101000000001111011110100011100101011101100111221122212122111222121122112212222111121121112212121211122222121122112111111111111111111111", "positions_angstrom": [[0.079, 10.281, 7.649], [8.879, 4.378, 13.377], [7.671, 5.703, 10.89], [1.056, 3.435, 9.811], [1.404, 2.57, 7.445], [7.059, 3.45, 9.051], [5.028, 10.358, 7.013], [2.867, 2.865, 5.335], [10.083, 4.404, 7.668], [9.795, 4.608, 6.057], [2.537, 8.238, 8.417], [8.435, 2.88, 9.548], [1.362, 2.436, 5.823], [6.528, 2.026, 14.802], [3.914, 9.163, 10.815], [9.0, 10.304, 5.49], [8.716, 9.018, 11.857], [5.268, 10.115, 8.592], [1.043, 3.939, 8.245], [8.203, 4.44, 5.706], [8.561, 9.192, 9.053], [4.672, 8.608, 13.311], [1.174, 1.914, 11.812], [0.633, 8.841, 10.143], [4.459, 1.349, 6.709], [8.558, 0.685, 15.923], [0.972, 0.906, 5.433], [6.506, 8.731, 10.589], [0.024, 10.211, 6.011], [2.381, 4.462, 11.68], [4.045, 9.175, 6.48], [5.12, 2.148, 11.059], [6.815, 3.069, 7.489], [0.403, 8.743, 5.49], [2.076, 5.134, 7.85], [9.358, 0.05, 8.701], [3.682, 5.298, 8.072], [0.218, 3.483, 5.296], [10.279, 6.094, 5.607], [7.656, 1.917, 5.37], [3.459, 8.473, 12.25], [6.74, 9.962, 14.247], [8.538, 6.922, 10.257], [3.526, 2.265, 10.779], [0.621, 7.326, 6.23], [3.843, 5.419, 9.69], [5.568, 2.844, 12.46], [5.288, 9.771, 10.192], [5.57, 0.6, 11.088], [2.228, 7.192, 6.019], [7.036, 0.595, 15.304], [4.264, 2.882, 6.181], [7.805, 0.562, 6.235], [8.265, 0.832, 7.78], [6.066, 3.308, 13.929], [5.782, 2.796, 9.781], [7.011, 5.001, 9.578], [6.435, 10.212, 6.231], [4.238, 3.925, 7.438], [2.733, 5.83, 10.837], [4.31, 6.599, 7.318], [1.431, 6.405, 10.057], [3.308, 7.849, 7.028], [2.124, 2.969, 11.082], [1.14, 7.748, 9.126], [9.817, 0.731, 10.107], [7.058, 3.302, 5.918], [8.172, 8.488, 10.424], [3.269, 6.891, 11.905], [5.545, 3.432, 5.301], [0.199, 7.421, 7.815], [9.495, 2.844, 13.365], [9.987, 7.256, 19.906], [4.314, 3.805, 20.059], [4.119, 3.75, 22.178], [0.237, 3.753, 23.652], [5.41, 9.09, 19.499], [2.78, 7.426, 17.26], [5.535, 5.505, 21.695], [3.005, 5.5, 21.89], [2.679, 0.249, 23.7], [3.08, 9.532, 15.823], [6.783, 1.999, 23.278], [0.533, 5.386, 19.586], [8.256, 5.5, 21.89], [6.784, 8.998, 23.278], [3.914, 2.085, 17.979], [1.324, 0.567, 19.22], [2.22, 5.934, 18.59], [7.928, 7.248, 23.702], [5.488, 3.753, 23.65], [5.532, 2.003, 21.693], [10.141, 1.665, 15.184], [1.534, 8.998, 23.28], [10.407, 0.144, 13.849], [9.54, 3.878, 19.981], [1.534, 5.499, 23.281], [4.12, 7.25, 22.179], [9.538, 9.152, 17.919], [7.082, 8.632, 18.511], [1.534, 1.999, 23.278], [0.238, 0.253, 23.651], [9.614, 3.405, 16.243], [9.371, 3.75, 22.178], [9.37, 7.252, 22.178], [0.237, 7.254, 23.654], [0.283, 2.004, 21.695], [1.837, 8.751, 18.429], [4.189, 0.222, 20.034], [5.775, 5.687, 15.816], [5.661, 5.369, 19.555], [3.006, 8.999, 21.89], [6.636, 0.467, 19.422], [8.416, 3.956, 18.0], [7.929, 0.249, 23.701], [7.517, 5.373, 16.804], [8.045, 0.055, 18.06], [2.124, 4.192, 16.317], [2.678, 7.247, 23.703], [3.005, 2.002, 21.889], [4.748, 7.186, 20.003], [8.255, 9.0, 21.89], [3.07, 3.969, 17.953], [2.68, 3.749, 23.704], [1.444, 3.506, 19.18], [9.369, 0.251, 22.177], [4.329, 8.915, 17.849], [5.288, 1.978, 19.518], [4.772, 5.175, 17.721], [4.119, 0.251, 22.177], [5.487, 0.254, 23.651], [0.285, 5.504, 21.696], [8.256, 2.001, 21.888], [5.487, 7.253, 23.654], [0.28, 9.21, 19.516], [0.284, 9.003, 21.694], [9.432, 0.204, 20.084], [6.638, 3.343, 18.834], [6.784, 5.499, 23.28], [5.534, 9.003, 21.695], [6.345, 0.094, 16.701], [8.991, 1.918, 18.274], [7.93, 3.749, 23.703], [0.038, 1.992, 19.589], [4.213, 6.966, 15.938], [2.057, 9.096, 12.844], [6.802, 8.157, 13.009], [8.728, 4.636, 11.704], [1.211, 7.338, 16.001], [2.777, 0.19, 17.672], [0.291, 10.083, 11.755], [9.798, 5.45, 14.083], [8.498, 7.145, 18.082], [0.362, 5.234, 15.878], [6.596, 7.318, 14.995], [7.352, 4.316, 13.939], [1.066, 0.761, 16.204], [5.015, 4.177, 14.765], [9.968, 5.482, 17.887], [1.258, 9.321, 14.908], [6.731, 6.294, 12.023], [5.108, 8.905, 15.554], [9.73, 2.673, 11.053], [7.547, 5.758, 19.318]]}, "structure_after_r2SCAN": {"cell_angstrom": [10.5, 10.5, 29.0], "elements": "O Si Si O O Si Si O O Si O O Si O O O O O Si O O O O O O O O O Si O O Si O O O Si Si O O O Si O O O Si O O Si O O Si Si Si O Si O O O O Si O O Si Si Si O Si Si O O O O O O Hf O Hf Hf O O O O Hf Hf O Hf O O O O O O Hf Hf O O Hf Hf O O Hf O O Hf Hf O O O O Hf Hf O O Hf O O Hf O O O O O Hf O O Hf O Hf O Hf O O O O Hf O O O Hf O O O O Hf O O Yb O O Yb Yb O Yb Yb O O O O O Yb O Yb Yb O", "tags": "01110100000101101000111101010101000000001111011110100011100101011101100111221122212122111222121122112212222111121121112212121211122222121122112111111111111111111111", "positions_angstrom": [[0.079, 10.281, 7.649], [8.678, 4.48, 13.221], [7.518, 5.727, 10.773], [0.96, 3.449, 9.809], [1.404, 2.57, 7.445], [6.786, 3.349, 9.077], [5.028, 10.358, 7.013], [2.867, 2.865, 5.335], [10.083, 4.404, 7.668], [9.795, 4.608, 6.057], [2.537, 8.238, 8.417], [7.898, 2.579, 9.879], [1.362, 2.436, 5.823], [6.224, 2.171, 14.632], [3.838, 9.162, 10.742], [9.0, 10.304, 5.49], [8.687, 8.946, 11.809], [5.268, 10.115, 8.592], [1.043, 3.939, 8.245], [8.203, 4.44, 5.706], [8.534, 9.222, 9.048], [4.619, 8.644, 13.189], [0.962, 1.987, 11.875], [0.586, 8.845, 10.108], [4.459, 1.349, 6.709], [8.34, 0.85, 15.681], [0.972, 0.906, 5.433], [6.456, 8.784, 10.602], [0.024, 10.211, 6.011], [2.332, 4.45, 11.67], [4.045, 9.175, 6.48], [4.899, 2.147, 10.922], [6.815, 3.069, 7.489], [0.403, 8.743, 5.49], [2.076, 5.134, 7.85], [9.358, 0.05, 8.701], [3.682, 5.298, 8.072], [0.218, 3.483, 5.296], [10.279, 6.094, 5.607], [7.656, 1.917, 5.37], [3.371, 8.492, 12.173], [6.583, 10.11, 14.015], [8.365, 6.913, 10.07], [3.286, 2.119, 10.809], [0.621, 7.326, 6.23], [3.815, 5.434, 9.698], [5.4, 2.952, 12.232], [5.224, 9.786, 10.172], [5.468, 0.645, 11.023], [2.228, 7.192, 6.019], [6.821, 0.756, 15.073], [4.264, 2.882, 6.181], [7.805, 0.562, 6.235], [8.265, 0.832, 7.78], [5.83, 3.43, 13.697], [5.342, 2.83, 9.568], [6.852, 4.922, 9.534], [6.435, 10.212, 6.231], [4.238, 3.925, 7.438], [2.685, 5.822, 10.828], [4.31, 6.599, 7.318], [1.39, 6.401, 10.042], [3.308, 7.849, 7.028], [1.969, 2.964, 11.114], [1.134, 7.751, 9.113], [9.838, 0.798, 10.052], [7.058, 3.302, 5.918], [8.098, 8.474, 10.368], [3.177, 6.897, 11.908], [5.545, 3.432, 5.301], [0.199, 7.421, 7.815], [9.332, 2.966, 13.249], [9.692, 7.334, 19.548], [4.0, 3.89, 19.675], [3.798, 3.831, 21.768], [-0.084, 3.834, 23.243], [5.187, 9.195, 19.171], [2.634, 7.482, 17.033], [5.214, 5.586, 21.286], [2.684, 5.581, 21.48], [2.358, 0.33, 23.291], [2.868, 9.685, 15.622], [6.462, 2.08, 22.869], [0.178, 5.503, 19.196], [7.935, 5.581, 21.481], [6.463, 9.079, 22.869], [3.665, 2.184, 17.639], [1.011, 0.605, 18.945], [1.896, 5.96, 18.231], [7.607, 7.329, 23.293], [5.167, 3.834, 23.241], [5.211, 2.084, 21.283], [9.984, 1.75, 14.976], [1.213, 9.078, 22.87], [10.224, 0.193, 13.721], [9.243, 3.983, 19.604], [1.213, 5.58, 22.871], [3.799, 7.331, 21.77], [9.281, 9.204, 17.477], [6.871, 8.763, 18.23], [1.212, 2.08, 22.869], [-0.083, 0.334, 23.242], [9.443, 3.508, 16.015], [9.05, 3.831, 21.769], [9.049, 7.332, 21.769], [-0.084, 7.335, 23.245], [-0.038, 2.085, 21.285], [1.614, 8.796, 18.158], [3.898, 0.307, 19.632], [5.455, 5.816, 15.523], [5.383, 5.464, 19.188], [2.685, 9.08, 21.481], [6.358, 0.571, 19.108], [8.152, 4.04, 17.645], [7.608, 0.33, 23.291], [7.156, 5.306, 16.457], [7.814, 0.143, 17.785], [1.919, 4.161, 15.955], [2.357, 7.328, 23.293], [2.684, 2.082, 21.48], [4.428, 7.277, 19.626], [7.934, 9.081, 21.481], [2.777, 4.026, 17.635], [2.359, 3.83, 23.294], [1.105, 3.574, 18.768], [9.048, 0.332, 21.768], [4.135, 8.962, 17.545], [5.036, 2.084, 19.139], [4.43, 5.344, 17.374], [3.798, 0.332, 21.768], [5.166, 0.335, 23.242], [-0.036, 5.585, 21.286], [7.935, 2.082, 21.479], [5.166, 7.334, 23.244], [-0.034, 9.244, 19.1], [-0.037, 9.084, 21.285], [9.106, 0.241, 19.675], [6.352, 3.491, 18.541], [6.463, 5.58, 22.87], [5.213, 9.084, 21.286], [6.111, 0.239, 16.457], [8.667, 2.021, 17.985], [7.609, 3.83, 23.293], [-0.234, 2.074, 19.2], [3.964, 7.124, 15.574], [1.978, 9.154, 12.756], [6.782, 8.23, 12.956], [8.621, 4.71, 11.557], [1.077, 7.39, 15.774], [2.558, 0.267, 17.481], [0.221, 10.132, 11.67], [9.531, 5.618, 13.921], [8.066, 7.23, 17.463], [0.227, 5.336, 15.608], [6.528, 7.503, 15.052], [7.144, 4.388, 13.731], [0.843, 0.862, 16.074], [4.736, 4.35, 14.426], [9.632, 5.632, 17.504], [1.071, 9.387, 14.776], [6.641, 6.373, 11.938], [4.899, 9.074, 15.34], [9.563, 2.739, 10.967], [7.22, 5.964, 18.886]]}, "run_times": ["melt and quench of 2 cells with the learned potential PET-MAD, 64 runs (164 atoms): 2,050 to 5,884 s each on 4 vCPUs (AMD EPYC, Intel Xeon).", "r²SCAN relaxation in VASP, 128 runs (164 atoms): 921 to 14,231 s each on 16 vCPUs (AMD EPYC, Intel Xeon).", "HSE06 single point in VASP, 4 runs (164 atoms): 1,206 to 1,840 s each on 16 vCPUs (AMD EPYC)."]}